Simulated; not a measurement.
{"formula": "Li2CrO2F", "space_group": "P-3m1", "property": "effective masses", "method": {"name": "r²SCAN+U without spin–orbit coupling or phonons, as the bare bands' conductivity masses, averaged over each edge's carriers at 300 K", "program": "The DFT code and BoltzTraP2 26.3.1"}, "notes": ["A carrier's mass is the harmonic mean over directions.", "The distance to the next band is the least at one k-point, among the states within 0.1 eV of the edge.", "The masses are averaged over magnetic domains.", "The moments are held in their order, which a real crystal may have lost at 300 K. Another order, even of nearly the same energy, can halve or double a heavy mass.", "Values are capped at 50 mₑ. A heavier mass is only rough, and the interpolation's noise can make it far too light.", "The magnetic cell is 4 times as large as the crystal's primitive cell. That folds the bands, so the next band can be the same one, brought from another wavevector.", "These masses can depend strongly on the U, and with the same U two codes differed by a quarter in one of our tests. Real carriers in such a crystal may hop as small polarons, which are left out.", "The remaining notes are on the crystal's structure and ground state.", "In our tests on oxides, the gap in r²SCAN with a U missed measured ones by 0.5 eV on average, and was about as often too wide as too narrow.", "r²SCAN+U can choose the wrong magnetic order, or give one to a crystal that really has none."], "caution": "Some of these results are doubtful; see the notes after them.", "values": {"electron_mass_mₑ": 4.4, "electron_masses_by_direction_mₑ": {"in the ab plane": 3.0, "along c": "over 50"}, "electron_density_of_states_mass_mₑ": 13, "effective_density_of_conduction_states_at_300_K_per_cm3": 1.2e+21, "distance_to_the_next_conduction_band_of_its_spin_eV": 0.0, "hole_mass_mₑ": 7.0, "hole_masses_by_direction_mₑ": {"in the ab plane": 4.7, "along c": "over 50"}, "hole_density_of_states_mass_mₑ": 14, "effective_density_of_valence_states_at_300_K_per_cm3": 1.3e+21, "distance_to_the_next_valence_band_of_its_spin_eV": 0.05}, "structure": {"cell": {"a": 2.886, "c": 7.09}, "sites": [["Li", "2d", "1/3", "2/3", 0.3398], ["Cr", "1a", 0, 0, 0], ["O", "2d", "1/3", "2/3", 0.8456], ["F", "1b", 0, 0, 0.5]], "relaxed_in": "r²SCAN+U (U = 1 eV on Cr)", "starting_structure": "a calculated one, made by putting other elements into a structure from the Materials Project or the Crystallography Open Database and relaxing it with the learned potential PET-OMat"}, "ground_state": {"method": "r²SCAN+U", "program": "dft", "energy_above_hull_meV_per_atom": 2, "magnetic_order": "antiferromagnetic"}, "notes_on_the_results": {"notes": ["Electrons: 2.99 mₑ in the ab plane and 84 along c, with a harmonic mean of 4.41. Their density-of-states mass, with all bands and valleys, is 13.0 mₑ. At the edge's own wavevector, the next band of its spin lies 0.09 eV higher. Among the states within 0.1 eV of the edge, that vertical distance falls to zero.", "Holes: 4.70 mₑ in the ab plane and 370 along c, with a harmonic mean of 7.01. Their density-of-states mass, with all bands and valleys, is 13.5 mₑ. At the edge's own wavevector, the next band of its spin lies 0.15 eV lower. Among the states within 0.1 eV of the edge, that vertical distance falls to about 0.05 eV.", "The remaining notes are on the crystal's structure and ground state.", "A non-collinear magnetic order, of which none was calculated, is likely to be lower.", "In its magnetic order, a distortion strains the crystal by up to 0.3% and shifts atoms by up to 0.02 Å, which is averaged out in the structure that is given."], "on_the_method": {"known_error": "We have no test on magnets or on bands as narrow as its electrons' and holes', whose masses depend strongly on the functional and the U, and whose real carriers often hop as small polarons."}}, "run_times": {"this_property": ["r²SCAN+U single point with band energies, 6 runs (24 atoms, 288 k-points, spin-polarised): from 37 s (bands at 2 k-points) to 89 s (bands at 320 k-points) on 16 vCPUs (Intel Xeon), summing to 6.3 min.", "BoltzTraP2, band interpolation and Boltzmann transport (24 atoms, 18 bands, 591 irreducible k-points): 12 s on 4 vCPUs (AMD EPYC).", "Together these used 1.7 vCPU-hours."]}}